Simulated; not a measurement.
{"material": "amorphous SiO₂/largely crystalline HfO₂ with an oxide layer of Sc, at 10.9×10¹⁴ cations/cm²", "family": "thinner and thicker dipole layers between amorphous silica and largely crystalline hafnia", "design": {"dopant": "Sc", "codopant": null, "share": 50, "cations": 12}, "added_cations_1e14_per_cm2": {"Sc": 10.88}, "method": "Learned potentials made this structure. NEP89 quenched the two films, and PET-MAD relaxed them, and then, with every mass set to 25 u, melted the middle of the stack at 5000 K, held it at 3200 K for 4.5 ps, cooled it to 1400 K in 9 ps and then to 100 K, and relaxed it. r²SCAN at 500 eV (PAW, Γ point, dipole correction) then relaxed it for up to 12 steps, towards 0.12 eV/Å. Atoms tagged 0 stayed where the potentials put them, and those tagged 2 moved as one body. The undoped stacks' and crystalline oxides' values were calculated beforehand in the DFT code, with the same PAW files. A threshold shift is the vacuum step of a blank, which is the same stack with a layer of HfO₂, less this stack's. The blank's layer has as many cations as this one. What HSE06 adds to the blank is taken from a blank with eight. No cell was tested for whether bonds still join the silica to the hafnia.", "check_against_measurements": "At this dose the method failed its check. With La, Al and Y, mean shifts from the blank were 0.37 V off, where predicting no shift gives 0.29, though the three came out in the measured order. From the stack with no layer, which wasn't the check's zero, they were 0.20 V off. The measured values were interpolated or scaled from other doses, and the other elements and quantities are unchecked at this one. Measured with Sc alone, in other stacks: −0.05 V for a whole film of its oxide, with fixed charge taken out (Adachi et al., ECS Transactions 11(4), 157, 2007).", "limits": "There is no silicon channel, gate metal or fixed charge, and the layer was put at the interface by hand. The potentials have no explicit long-range electrostatics. PET-MAD's energies favour large dipoles more than r²SCAN's do, so it probably exaggerates differences between layers. The slab's free faces can set its gap. The melt's height is fixed by an assumed volume for each oxide, which the added thickness mostly repeats.", "note": "This is one small glass. Its step scatters from glass to glass by 0.6 to 1.2 V, depending on the layer, so only the mean of many is a prediction. A state's shares are as the DFT code divides it among the atoms, and another division would give other shares.", "zero_of_the_shifts": "The blank only adds HfO₂ to HfO₂, which should shift nothing, yet its vacuum step lies 0.41 ± 0.05 V from that of the stack with no layer, for an unknown cause. So the zero of these shifts is unsure by about that much, and those from the blank were mostly more negative than the measured ones. This layer's mean shift is negative from the blank and positive from the stack with no layer, so the calculation doesn't show which way it moves a threshold.", "threshold_shift_of_all_cells_V": {"mean": -0.152, "standard_error": 0.078, "cells": 127, "mean_from_the_stack_with_no_layer": 0.263}, "r2SCAN": {"vacuum_step_hafnia_less_silica_eV": -1.814, "slab_gap_eV": 4.33, "highest_filled_state_shares": {"O": 0.95, "Si": 0.03, "Hf": 0.0, "Sc": 0.02}, "lowest_empty_state_shares": {"O": 0.39, "Si": 0.0, "Hf": 0.6, "Sc": 0.01}, "threshold_shift_V": 0.745, "largest_force_left_eV_per_angstrom": 0.094, "dopants": {"Sc": {"effective_coordination_number": 4.9, "oxygen_bond_angstrom": 2.07, "share_of_its_oxygens_on_Si": 0.39, "share_of_its_oxygens_on_Hf": 0.58}}, "Si_O_Si_bridges": 40, "oxygens_on_one_Si": 16, "O_O_bonds": 0}, "HSE06_on_that_structure": {"vacuum_step_hafnia_less_silica_eV": -1.962, "slab_gap_eV": 5.387}, "structure_from_the_learned_potentials": {"cell_angstrom": [10.5, 10.5, 30.0], "elements": "O O Si O Si O Si O O O O Si O Si O O Si O O O O O O Si O O O O Si O O O Si Si Si O O Si O O Si O Si O O Si Si O O Si O Si Si O Si Si O O O O O O O O O O O Si O O Si Si O O Hf Hf O O O Hf Hf O O O O Hf Hf O Hf O Hf Hf O O O O O O O Hf Hf O O O O O O O O O Hf Hf O O O Hf Hf O O Hf O Hf O O O O Hf O Hf Hf O Hf Hf O O O O O Hf O Hf O O O O O O O O Sc O Sc Sc Sc O O O O Sc Sc Sc O Sc O O Sc Sc Sc O O O Sc O O", "tags": "000011001110110101010000001100001000010110110011101011110100011001001010111221221112122122212111212211112111122112121222212221112221122212121221111111111111111111111111111111", "positions_angstrom": [[2.664, 7.051, 7.544], [5.564, 3.476, 8.016], [6.219, 0.589, 7.046], [2.446, 10.055, 8.956], [3.667, 2.167, 16.246], [5.874, 10.494, 10.193], [6.163, 3.412, 6.515], [1.375, 8.033, 5.512], [6.618, 6.962, 10.117], [7.342, 4.633, 11.207], [10.432, 4.24, 14.789], [8.824, 4.387, 7.333], [4.926, 6.102, 12.064], [6.205, 3.518, 11.127], [7.292, 1.156, 8.158], [0.481, 5.71, 11.447], [5.41, 6.345, 6.022], [4.025, 7.172, 9.85], [6.736, 7.254, 5.712], [0.386, 10.217, 10.367], [0.376, 8.959, 7.763], [8.032, 5.595, 8.013], [9.531, 3.603, 8.574], [0.558, 3.048, 8.596], [3.46, 4.846, 8.594], [6.916, 9.828, 6.311], [1.283, 1.709, 14.003], [7.041, 2.194, 10.657], [0.179, 8.973, 6.165], [4.008, 6.889, 5.328], [3.392, 2.081, 8.616], [5.607, 4.732, 5.698], [0.952, 4.105, 11.581], [7.649, 8.38, 6.503], [3.836, 6.4, 8.471], [9.908, 4.815, 6.193], [5.872, 1.86, 6.049], [9.619, 9.911, 11.362], [5.21, 6.528, 7.62], [1.16, 7.81, 9.958], [9.974, 5.806, 14.925], [7.77, 8.082, 8.114], [5.234, 7.181, 10.941], [9.242, 6.7, 9.842], [9.162, 8.438, 5.866], [3.307, 0.58, 7.994], [7.845, 6.797, 9.077], [9.509, 0.103, 12.836], [10.154, 3.354, 12.26], [0.934, 4.253, 6.087], [2.239, 4.086, 12.593], [4.21, 3.451, 8.88], [7.211, 0.831, 9.791], [4.396, 0.615, 12.348], [1.073, 9.262, 9.215], [5.54, 10.125, 11.739], [0.987, 2.714, 5.466], [3.946, 2.054, 14.613], [1.383, 4.032, 7.617], [1.86, 5.415, 5.454], [4.829, 0.07, 7.742], [1.136, 3.33, 10.112], [8.42, 10.426, 10.374], [2.594, 0.757, 6.538], [7.766, 3.491, 6.534], [9.782, 8.3, 11.721], [0.278, 0.039, 5.658], [2.464, 6.873, 5.924], [5.16, 8.58, 11.748], [0.528, 1.597, 7.847], [10.453, 7.104, 10.796], [1.073, 1.298, 6.317], [5.695, 1.429, 19.15], [7.827, 3.01, 17.442], [9.378, 5.122, 20.577], [2.496, 8.665, 24.252], [1.025, 8.668, 22.858], [6.232, 10.039, 17.419], [8.996, 8.676, 22.651], [2.498, 1.663, 24.251], [9.224, 8.895, 20.373], [6.762, 10.484, 12.773], [7.348, 8.212, 20.163], [1.35, 10.416, 24.672], [3.249, 9.497, 14.722], [2.497, 5.161, 24.249], [10.414, 3.414, 23.136], [4.873, 6.755, 21.03], [7.75, 5.167, 24.236], [3.795, 6.914, 24.621], [5.16, 6.916, 23.146], [4.188, 1.748, 20.523], [3.794, 10.414, 24.626], [2.577, 0.684, 19.933], [0.67, 6.858, 14.731], [6.375, 8.55, 14.772], [8.997, 1.666, 22.654], [10.203, 5.324, 18.789], [1.028, 5.164, 22.853], [5.158, 10.415, 23.148], [6.416, 1.738, 17.232], [1.987, 6.546, 17.245], [4.931, 10.265, 20.98], [10.115, 7.0, 20.947], [3.742, 8.669, 22.666], [2.357, 6.561, 20.382], [10.41, 10.493, 21.007], [5.023, 3.511, 21.051], [2.569, 3.178, 20.236], [6.272, 8.667, 22.852], [5.161, 3.414, 23.145], [3.608, 8.36, 20.506], [10.287, 3.345, 20.943], [6.274, 1.664, 22.859], [10.032, 8.335, 18.63], [10.415, 6.916, 23.134], [4.536, 5.673, 16.597], [9.047, 6.919, 24.604], [6.604, 10.413, 24.67], [7.749, 8.667, 24.237], [9.0, 5.168, 22.651], [6.352, 9.881, 19.376], [1.35, 3.416, 24.672], [9.045, 10.418, 24.614], [3.746, 1.662, 22.665], [7.638, 5.216, 19.712], [1.029, 6.961, 18.846], [8.368, 10.278, 18.979], [7.752, 1.664, 24.241], [10.412, 10.418, 23.139], [3.794, 3.411, 24.621], [9.605, 9.914, 17.154], [0.806, 1.665, 20.215], [6.274, 5.167, 22.851], [6.605, 3.419, 24.667], [1.352, 6.913, 24.667], [4.974, 8.403, 19.069], [9.045, 3.417, 24.607], [3.61, 4.932, 20.48], [3.746, 5.162, 22.665], [4.985, 9.427, 15.84], [1.028, 1.667, 22.856], [6.606, 6.917, 24.665], [8.624, 8.672, 15.955], [9.11, 5.958, 16.306], [6.629, 6.216, 17.354], [1.031, 9.411, 16.635], [5.787, 5.577, 14.977], [4.198, 7.645, 16.364], [6.034, 1.738, 13.597], [3.8, 0.654, 16.92], [7.93, 9.953, 14.499], [2.034, 7.843, 15.729], [6.148, 6.632, 19.358], [2.244, 2.796, 16.496], [4.943, 3.057, 16.803], [4.489, 5.371, 18.721], [2.201, 8.751, 19.132], [1.81, 3.624, 14.652], [2.12, 10.447, 18.003], [8.293, 4.887, 17.743], [4.782, 3.568, 10.372], [2.859, 0.612, 13.636], [3.275, 5.04, 15.131], [9.174, 0.69, 15.607], [4.465, 4.93, 13.452], [8.462, 4.333, 12.776], [7.369, 6.875, 15.452], [8.681, 6.044, 13.898], [5.591, 3.434, 12.667], [7.919, 2.638, 13.708], [9.796, 1.828, 13.89], [0.415, 0.962, 18.415], [6.29, 0.773, 15.339]]}, "structure_after_r2SCAN": {"cell_angstrom": [10.5, 10.5, 30.0], "elements": "O O Si O Si O Si O O O O Si O Si O O Si O O O O O O Si O O O O Si O O O Si Si Si O O Si O O Si O Si O O Si Si O O Si O Si Si O Si Si O O O O O O O O O O O Si O O Si Si O O Hf Hf O O O Hf Hf O O O O Hf Hf O Hf O Hf Hf O O O O O O O Hf Hf O O O O O O O O O Hf Hf O O O Hf Hf O O Hf O Hf O O O O Hf O Hf Hf O Hf Hf O O O O O Hf O Hf O O O O O O O O Sc O Sc Sc Sc O O O O Sc Sc Sc O Sc O O Sc Sc Sc O O O Sc O O", "tags": "000011001110110101010000001100001000010110110011101011110100011001001010111221221112122122212111212211112111122112121222212221112221122212121221111111111111111111111111111111", "positions_angstrom": [[2.664, 7.051, 7.544], [5.564, 3.476, 8.016], [6.219, 0.589, 7.046], [2.446, 10.055, 8.956], [3.901, 1.756, 16.111], [6.026, 10.171, 10.065], [6.163, 3.412, 6.515], [1.375, 8.033, 5.512], [6.656, 6.92, 10.124], [7.412, 4.437, 10.941], [10.548, 3.752, 14.881], [8.824, 4.387, 7.333], [4.976, 5.909, 11.956], [6.237, 3.371, 11.006], [7.292, 1.156, 8.158], [0.585, 5.644, 11.384], [5.41, 6.345, 6.022], [4.03, 7.15, 9.854], [6.736, 7.254, 5.712], [0.479, 10.152, 10.406], [0.376, 8.959, 7.763], [8.032, 5.595, 8.013], [9.531, 3.603, 8.574], [0.558, 3.048, 8.596], [3.46, 4.846, 8.594], [6.916, 9.828, 6.311], [1.431, 1.448, 13.886], [6.965, 1.947, 10.685], [0.179, 8.973, 6.165], [4.008, 6.889, 5.328], [3.392, 2.081, 8.616], [5.607, 4.732, 5.698], [0.993, 4.033, 11.571], [7.649, 8.38, 6.503], [3.836, 6.4, 8.471], [9.908, 4.815, 6.193], [5.872, 1.86, 6.049], [9.692, 9.83, 11.35], [5.21, 6.528, 7.62], [1.2, 7.757, 9.917], [10.15, 5.35, 14.805], [7.77, 8.082, 8.114], [5.254, 7.07, 10.92], [9.279, 6.679, 9.821], [9.162, 8.438, 5.866], [3.307, 0.58, 7.994], [7.873, 6.79, 9.073], [9.586, -0.01, 12.826], [10.197, 3.296, 12.254], [0.934, 4.253, 6.087], [2.292, 3.943, 12.562], [4.21, 3.451, 8.88], [7.271, 0.664, 9.74], [4.549, 0.496, 12.164], [1.102, 9.221, 9.204], [5.646, 9.924, 11.621], [0.987, 2.714, 5.466], [4.114, 1.708, 14.463], [1.383, 4.032, 7.617], [1.86, 5.415, 5.454], [4.829, 0.07, 7.742], [1.159, 3.269, 10.1], [8.546, 10.358, 10.308], [2.594, 0.757, 6.538], [7.766, 3.491, 6.534], [9.852, 8.216, 11.718], [0.278, 0.039, 5.658], [2.464, 6.873, 5.924], [5.14, 8.427, 11.78], [0.528, 1.597, 7.847], [10.514, 7.027, 10.764], [1.073, 1.298, 6.317], [6.006, 0.859, 18.936], [8.095, 2.57, 17.215], [9.703, 4.522, 20.317], [2.818, 8.044, 24.007], [1.347, 8.047, 22.613], [6.447, 9.523, 17.155], [9.318, 8.055, 22.406], [2.82, 1.042, 24.006], [9.51, 8.296, 20.128], [6.89, 10.238, 12.625], [7.631, 7.653, 19.916], [1.672, 9.795, 24.427], [3.42, 9.17, 14.433], [2.819, 4.54, 24.004], [10.736, 2.793, 22.891], [5.175, 6.154, 20.808], [8.072, 4.546, 23.991], [4.117, 6.293, 24.376], [5.482, 6.294, 22.901], [4.498, 1.151, 20.288], [4.116, 9.793, 24.382], [2.884, 0.107, 19.69], [0.913, 6.298, 14.53], [6.605, 8.207, 14.53], [9.319, 1.044, 22.409], [10.522, 4.743, 18.535], [1.35, 4.543, 22.608], [5.48, 9.794, 22.903], [6.712, 1.266, 17.028], [2.364, 6.086, 17.019], [5.236, 9.665, 20.742], [10.426, 6.396, 20.702], [4.064, 8.048, 22.42], [2.658, 5.954, 20.13], [10.724, 9.87, 20.768], [5.34, 2.914, 20.809], [2.878, 2.587, 20.03], [6.594, 8.046, 22.607], [5.483, 2.793, 22.9], [3.904, 7.757, 20.275], [10.609, 2.746, 20.707], [6.596, 1.042, 22.614], [10.334, 7.774, 18.398], [10.737, 6.295, 22.889], [4.714, 5.383, 16.458], [9.369, 6.298, 24.359], [6.926, 9.792, 24.425], [8.071, 8.046, 23.992], [9.322, 4.546, 22.406], [6.618, 9.311, 19.093], [1.672, 2.794, 24.427], [9.367, 9.797, 24.369], [4.068, 1.041, 22.42], [7.964, 4.678, 19.468], [1.335, 6.398, 18.603], [8.644, 9.714, 18.751], [8.074, 1.043, 23.996], [10.734, 9.797, 22.894], [4.116, 2.79, 24.376], [9.861, 9.428, 16.962], [1.115, 1.066, 20.004], [6.596, 4.546, 22.606], [6.927, 2.798, 24.422], [1.674, 6.292, 24.422], [5.245, 7.815, 18.834], [9.367, 2.796, 24.362], [3.917, 4.33, 20.251], [4.068, 4.54, 22.42], [5.174, 9.086, 15.533], [1.35, 1.046, 22.611], [6.928, 6.296, 24.42], [8.865, 8.293, 15.692], [9.344, 5.682, 16.18], [6.866, 5.79, 17.161], [1.278, 8.888, 16.401], [5.932, 5.316, 14.803], [4.385, 7.35, 16.134], [6.174, 1.488, 13.458], [3.988, 0.204, 16.705], [8.125, 9.654, 14.319], [2.28, 7.397, 15.441], [6.456, 6.07, 19.159], [2.516, 2.451, 16.411], [5.232, 2.55, 16.653], [4.763, 4.846, 18.508], [2.466, 8.179, 18.951], [1.995, 3.309, 14.61], [2.402, 9.859, 17.792], [8.582, 4.428, 17.498], [4.761, 3.476, 10.386], [2.981, 0.331, 13.428], [3.469, 4.699, 15.027], [9.319, 0.348, 15.582], [4.566, 4.695, 13.33], [8.374, 4.011, 12.625], [7.572, 6.547, 15.287], [8.859, 5.6, 13.788], [5.853, 3.307, 12.617], [8.036, 2.337, 13.701], [9.926, 1.674, 14.028], [0.706, 0.389, 18.207], [6.474, 0.403, 15.137]]}, "run_times": ["melt and quench of 2 cells with the learned potential PET-MAD, 64 runs (174 atoms): 2,165 to 7,647 s each on 4 vCPUs (AMD EPYC, Intel Xeon).", "r²SCAN relaxation, 128 runs (174 atoms): 92 to 1,336 s each on 16 vCPUs (AMD EPYC, Intel Xeon).", "HSE06 single point, 4 runs (174 atoms): 486 to 856 s each on 16 vCPUs (AMD EPYC, Intel Xeon)."]}